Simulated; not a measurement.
{"formula": "Fe2Pd9Sn", "space_group": "P4/mmm", "property": "electric field gradients and quadrupole couplings", "method": {"name": "r²SCAN", "program": "our DFT code", "known_error": "In our tests on 74 crystals, none a known magnet or with a U, 83 quadrupole couplings lay typically 10% from the measured ones, but small ones can be far off, and in four salts with nearly degenerate d orbitals Fe's Mössbauer splittings were mostly 1.6 to 3 times too large."}, "notes": ["The gradients are for atoms at rest. Vzz is the tensor's principal value of largest size. A coupling is the size of eQVzz/h, for the isotope's tabulated quadrupole moment Q (Stone, IAEA, INDC(NDS)-0833, 2021). A site's number counts its element's sites in the structure's order.", "Spin–orbit coupling is left out, which can move the gradients at and beside Sn. In our tests it moved some heavy elements' by next to nothing, and Bi's in Bi₂Se₃ by over half.", "The gradients are those of the magnetic state, whose order, uneven filling of the orbitals or slight distortion can give a site a gradient or an asymmetry that the structure's symmetry forbids. Where it makes a site's atoms differ, the largest is given. An NQR line leaves out the hyperfine field of that order, which would split it.", "The remaining notes are on the crystal's structure and ground state.", "r²SCAN puts the magnetic metals Cr, Fe and Co too low in energy beside many of their compounds, so one that has been made can seem unstable, most of all where that element is among its competing phases.", "r²SCAN can give a metal moments that are too large, or that the real one lacks, and can choose the wrong order."], "caution": "Some of these results are doubtful; see the notes after them.", "values": {"sites": {"Fe": {"Vzz_1e21_V_per_m2": 0.13, "asymmetry": 0.0}, "Pd1": {"Vzz_1e21_V_per_m2": -7.32, "asymmetry": 0.0, "Vzz_axis": "along c", "isotope": "105Pd", "quadrupole_coupling_size_MHz": 117, "highest_NQR_line_MHz": 35.1}, "Pd2": {"Vzz_1e21_V_per_m2": -2.64, "asymmetry": 0.06, "Vzz_axis": "at right angles to c", "isotope": "105Pd", "quadrupole_coupling_size_MHz": 42.2, "highest_NQR_line_MHz": 12.7}, "Pd3": {"Vzz_1e21_V_per_m2": -3.0, "asymmetry": 0.0, "Vzz_axis": "along c", "isotope": "105Pd", "quadrupole_coupling_size_MHz": 47.9, "highest_NQR_line_MHz": 14.4}, "Pd4": {"Vzz_1e21_V_per_m2": -5.96, "asymmetry": 0.03, "Vzz_axis": "at right angles to c", "isotope": "105Pd", "quadrupole_coupling_size_MHz": 95.2, "highest_NQR_line_MHz": 28.5}, "Sn": {"Vzz_1e21_V_per_m2": null}}}, "structure": {"cell": {"a": 3.922, "c": 11.659}, "sites": [["Fe", "2g", 0, 0, 0.3377], ["Pd", "1c", 0.5, 0.5, 0], ["Pd", "2e", 0, 0.5, 0.5], ["Pd", "2h", 0.5, 0.5, 0.3378], ["Pd", "4i", 0, 0.5, 0.1761], ["Sn", "1a", 0, 0, 0]], "relaxed_in": "r²SCAN", "starting_structure": "a calculated one from the Alexandria database"}, "ground_state": {"method": "r²SCAN", "program": "our DFT code", "energy_above_hull_meV_per_atom": 17, "magnetic_order": "ferromagnetic", "kind_of_order_is_decided_in_this_method": false}, "notes_on_the_results": {"notes": ["In 10²¹ V/m², Vzz comes out as +0.09 (asymmetry 0.00) at Sn. That isn't given as a value, since it changes much with the k-points.", "By Löwdin's projections, Pd1's d orbitals hold 9.38 electrons, and dxy + dx²−y² − (dxz + dyz)/2 − dz² is −0.05, with z along the axis of Vzz; Pd3's d orbitals hold 9.35 electrons, and dxy + dx²−y² − (dxz + dyz)/2 − dz² is 0.00, with z along the axis of Vzz; Pd4's d orbitals hold 9.37 electrons, and dxy + dx²−y² − (dxz + dyz)/2 − dz² is −0.03, with z along the axis of Vzz. These counts move charge from anions to cations, so they compare only between sites with like neighbours, and to about 0.03 electron. A positive imbalance makes Vzz more positive, but uneven p orbitals, which aren't counted, often outweigh it.", "The gradient at Pd1, Pd2, Pd3 and Pd4 is what is left of large parts that cancel. In our repeats of gradients over 0.3 × 10²¹ V/m² that passed our other checks, our DFT code's and VASP's sizes differed by over a quarter at 3 of 36 sites of Pd and 12 of 55 of Pt.", "At Fe, a coarser mesh of k-points may change the gradient by up to a quarter, or by 0.04 × 10²¹ V/m² where it is small.", "The remaining notes are on the crystal's structure and ground state.", "The magnetic order is undecided, since the lowest states are too close to rank with confidence."]}, "run_times": {"this_property": ["Our DFT code, r²SCAN single point with electric field gradients, 2 runs (12 atoms, spin-polarised): 33 s (486 k-points) and 56 s (1,024 k-points) on 16 vCPUs (AMD EPYC).", "Our DFT code, r²SCAN single point (12 atoms, 648 k-points, spin-polarised): 43 s on 16 vCPUs (AMD EPYC).", "Together these used 35 vCPU-minutes."]}}